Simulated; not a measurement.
{"title": "Co-reactant's ligand exchange, on hydroxylated monoclinic HfO₂(-111), with 2.3 terminal OH and 2.3 bridging OH per nm²: first SiMe₂(NMe₂)₂ binds at O–H and loses NMe₂ as HNMe₂; and in this step H₂O replaces the grafted group's NMe₂ with OH, releasing HNMe₂", "sort": "co-reactant's ligand exchange", "process": "Steps of this sort occur in a co-reactant's half-cycle of atomic layer deposition. These molecules and this surface are one of many combinations that were calculated for comparison, and need not be a working process.", "equation": "O–SiMe₂(NMe₂)* + H₂O → O–SiMe₂(OH)* + HNMe₂", "notation": "A star marks what is bound to the surface. The atoms before a grafted atom count the surface's hydrogens that its ligands have taken, and it may be bonded to more. Me is methyl and NMe₂ is dimethylamido.", "surface": "hydroxylated monoclinic HfO₂(-111), with 2.3 terminal OH and 2.3 bridging OH per nm², carrying the product of O–H* + SiMe₂(NMe₂)₂ → O–SiMe₂(NMe₂)* + HNMe₂. Its Si atom is bonded to one O of the face's own", "molecules": ["SiMe₂(NMe₂)₂, bis(dimethylamino)dimethylsilane", "H₂O, water", "HNMe₂, dimethylamine"], "series": [{"series": "on several surfaces: first SiMe₂(NMe₂)₂ binds at X–H and loses NMe₂ as HNMe₂; and in this step H₂O replaces the grafted group's NMe₂ with OH, releasing HNMe₂", "what_changes": "the surface", "here": "hydroxylated monoclinic HfO₂(-111), with 2.3 terminal OH and 2.3 bridging OH per nm²"}, {"series": "on hydroxylated monoclinic HfO₂(-111), with 2.3 terminal OH and 2.3 bridging OH per nm²: first a precursor of Si binds at O–H and loses NMe₂ as HNMe₂; and in this step H₂O replaces the grafted group's NMe₂ with OH, releasing HNMe₂", "what_changes": "the rest of the precursor", "here": "SiMe₂(NMe₂)₂"}], "method": {"slab": "The slab was cut from the bulk crystal, with 3 trilayers, of which the lowest is held. Water was split on it, at places that were sought with the learned potential PET-MAD and ranked in r²SCAN+rVV10. Its back has the same ending, which is held too. The cell has r²SCAN+rVV10's own lattice constants. A terminal OH can lean over to bridge two Hf at almost no change of energy, so an adsorbate can move it. On the like face of ZrO₂ every OH is bridging. For this record DFT relaxed all but the 45 held atoms of the slab's 143 (Hf₃₆SiC₄H₂₃NO₇₈), in a periodic cell of 11.87 by 12.09 Å at 114° (1.31 nm²) that is 30 Å high.", "dft": "Plane-wave PAW DFT in our DFT code, with a cutoff of 540 eV (around which the plane waves fade out), the Γ point alone, Gaussian smearing of 0.01 eV and a dipole correction. Each gas is one molecule in a box, at the same cutoff. Structures were converged on r²SCAN+rVV10's own forces, to 0.03 eV/Å unless a doubt says otherwise, by our optimiser, in which a learned potential only chooses the next point. Each energy is then a single point with a search for lower electronic states, magnetic ones included. The values in HSE06-D3(BJ), rev-vdW-DF2, RPBE and ωB97M-V are such single points on r²SCAN+rVV10's structures, and not those methods' own minima or saddles. RPBE has no dispersion term, so can put a state that dispersion binds, as it does a large adsorbed molecule, far too high.", "search": "Paths were searched with the potential PET-MAD (PET-MAD-S 1.6, learned from r²SCAN without spin), with D3(BJ) added. From 3 choices of reacting atoms it relaxed 199 poses with the bonds half made, tried to climb from 32 of them to saddles, and drove the bonds from 20 other starts, and found 14 paths, repeats included. The choices were of these sorts: at the grafted Si, with the molecule's hydrogen going straight to the NMe₂; at the grafted Si, with the molecule's proton passed on by an OH bonded to two Hf; at the grafted Si, with the molecule's proton passed on by an OH bonded to one Hf. A second learned potential made 142 further searches for saddles and relaxed 200 poses of the adsorbed gas. 4 of the lowest paths were then tried in DFT. The record gives one that runs downhill from the gas if there is one, and otherwise the lowest, preferring those without side reactions. Each saddle has a negative curvature in DFT, and was followed down on both sides. A lower path, or another reaction altogether, may exist. Any barrier between the gas and the path's start wasn't searched for in DFT.", "zero_point_terms": "They are harmonic, from the vibrations of 14 atoms at and around the reacting bonds, with all the others held. Each is for r²SCAN+rVV10's own states, and needn't suit a method whose value is between others. None is given for a value whose free molecule isn't wholly among those atoms.", "warnings": "The optimiser's points go through the program's interface for dynamics, which can warn of a trajectory's energy whenever the search jumps to an unrelated structure. A real change of electronic state at a given structure shows against its single point, and is then listed as a doubt."}, "known_errors": ["This sort of step missed our check against measurements. Against 4 measured apparent activation energies, of silanes with silica's OH and of water with Al–CH₃, with zero-point terms added, r²SCAN+rVV10 was off by 0.27 eV on average (31% of their mean size), and too low in 2. On the same structures the error was 0.26 eV (30%) in HSE06-D3(BJ), 0.28 eV (33%) in rev-vdW-DF2, 0.48 eV (56%) in RPBE. Of 5 differences over 0.3 eV between those cases, r²SCAN+rVV10 had the right sign in 3, and was off by 0.45 eV (55%) on average. One reference was measured in supercritical CO₂, and one is our slope through two measured rates. No barrier of a metal precursor, or on a nitride, was checked. As a rough test of energies, one molecule's ligand exchanges in r²SCAN+rVV10 released this share of a whole cycle's measured heat, which includes the film's condensation: 72% for Al₂O₃.", "In 97 random steps of this kind, searched with one potential, a second search with twice the tries found a path more than 0.1 eV lower, or one with no barrier, in 16, where barriers averaged 0.9 eV. Three slower ones hadn't ended, and neither search can find a mechanism that wasn't among its routes.", "On our structures, mostly of non-metals, VASP's single points repeated 133 of r²SCAN+rVV10's barriers to 0.008 eV on average (1% of their mean size), and 159 reaction energies to 0.012 eV (1%). A finer k-mesh moved such values by under 0.01 eV on average (under 1%), and by 0.17 eV at most.", "Energies are electronic ones, extrapolated to no smearing, with no zero-point, thermal or entropy terms and no spin–orbit coupling. They hold for this slab and coverage, and the slab's size wasn't varied for this case."], "doubts": ["Some of these results are doubtful; see the notes after them."], "reacting_bonds": {"site_and_mechanism": "at the grafted Si, with the molecule's proton passed on by an OH bonded to one Hf", "bonds_to_form": ["Si126–O144", "H145–O122", "H124–N136"], "bonds_to_break": ["O144–H145", "O122–H124"], "bonds_free_to_break_or_stay": ["Hf107–N136", "Si126–N136"]}, "outcome": "One saddle was found on the path.", "values": [{"quantity": "barrier", "definition": "The energy of the saddle less that of the adsorbed complex. The path itself starts 0.91 eV above the latter, and no barrier between those two was calculated.", "eV": {"r²SCAN+rVV10": 2.42, "HSE06-D3(BJ)": 2.46, "rev-vdW-DF2": 2.13, "RPBE": 1.59, "ωB97M-V": 2.7}, "agreement": "The slab's 4 methods with dispersion span 0.57 eV, or 24% of r²SCAN+rVV10's value.", "zero_point_term_to_add_eV": {"r²SCAN+rVV10": -0.07}}, {"quantity": "saddle's energy from the gas", "definition": "The energy of the saddle less that of the reactants apart. It's negative where the saddle lies below the gas's level.", "eV": {"r²SCAN+rVV10": 1.11, "HSE06-D3(BJ)": 1.24, "rev-vdW-DF2": 1.01, "RPBE": 0.99, "ωB97M-V": 1.44}, "agreement": "The slab's 4 methods with dispersion agree on the sign, and span 0.43 eV, or 39% of r²SCAN+rVV10's value. RPBE, without dispersion, has the same sign as r²SCAN+rVV10.", "zero_point_term_to_add_eV": {"r²SCAN+rVV10": 0.04}}, {"quantity": "reverse barrier", "definition": "The energy of the saddle less that of the path's end.", "eV": {"r²SCAN+rVV10": 2.23, "HSE06-D3(BJ)": 2.35, "rev-vdW-DF2": 2.06, "RPBE": 2.11, "ωB97M-V": 2.5}, "agreement": "The slab's 4 methods with dispersion span 0.44 eV, or 20% of r²SCAN+rVV10's value.", "zero_point_term_to_add_eV": {"r²SCAN+rVV10": -0.12}}, {"quantity": "adsorption energy", "definition": "The energy of the adsorbed complex less that of the reactants apart. It's negative where the gas binds, before it reacts. Only places near the reacting sites were searched.", "eV": {"r²SCAN+rVV10": -1.31, "HSE06-D3(BJ)": -1.22, "rev-vdW-DF2": -1.12, "RPBE": -0.61, "ωB97M-V": -1.26}, "agreement": "The slab's 4 methods with dispersion agree on the sign, and span 0.19 eV, or 15% of r²SCAN+rVV10's value. RPBE, without dispersion, has the same sign as r²SCAN+rVV10.", "zero_point_term_to_add_eV": {"r²SCAN+rVV10": 0.11}}, {"quantity": "reaction energy", "definition": "The energy of the products apart less that of the reactants apart. It's negative where the step releases energy. The surface after was relaxed from this path's end, and may not be in its lowest form.", "eV": {"r²SCAN+rVV10": 0.39, "HSE06-D3(BJ)": 0.41, "rev-vdW-DF2": 0.28, "RPBE": -0.78, "ωB97M-V": 0.54}, "agreement": "The slab's 4 methods with dispersion agree on the sign, and span 0.26 eV, or 67% of r²SCAN+rVV10's value. RPBE, without dispersion, has the opposite sign to r²SCAN+rVV10."}, {"quantity": "reaction energy to the lowest product found", "definition": "The same equation's energy, to the lowest product of a separate search over sites and conformers, which a learned potential proposed and DFT relaxed. No path to that product was calculated. This case's series take this value. Its route or site, before it relaxed: at the grafted Si, with the molecule's hydrogen going straight to the NMe₂. In it Hf107 is bonded to O96, O83, O85, O116, O109, O144 and O114; Si126 is bonded to O121, O144, C131 and C127; O144 is bonded to H146, Si126 and Hf107.", "eV": {"r²SCAN+rVV10": -0.61, "HSE06-D3(BJ)": -0.54, "rev-vdW-DF2": -0.59, "RPBE": -1.22, "ωB97M-V": -0.54}, "agreement": "The slab's 4 methods with dispersion agree on the sign, and span 0.07 eV, or 11% of r²SCAN+rVV10's value. RPBE, without dispersion, has the same sign as r²SCAN+rVV10."}, {"quantity": "reaction energy before anything leaves", "definition": "The energy of the path's end less that of the reactants apart.", "eV": {"r²SCAN+rVV10": -1.12, "HSE06-D3(BJ)": -1.1, "rev-vdW-DF2": -1.05, "RPBE": -1.13, "ωB97M-V": -1.05}, "agreement": "The slab's 4 methods with dispersion agree on the sign, and span 0.07 eV, or 6% of r²SCAN+rVV10's value. RPBE, without dispersion, has the same sign as r²SCAN+rVV10.", "zero_point_term_to_add_eV": {"r²SCAN+rVV10": 0.16}}, {"quantity": "desorption energy of what leaves", "definition": "The energy of the products apart less that of the path's end. It includes the surface's relaxation afterwards, and no barrier to it was searched for.", "eV": {"r²SCAN+rVV10": 1.51, "HSE06-D3(BJ)": 1.51, "rev-vdW-DF2": 1.33, "RPBE": 0.35, "ωB97M-V": 1.59}, "agreement": "The slab's 4 methods with dispersion agree on the sign, and span 0.26 eV, or 17% of r²SCAN+rVV10's value. RPBE, without dispersion, has the same sign as r²SCAN+rVV10."}], "rate_constants": {"about": "log₁₀ of rates in s⁻¹ over one saddle at one site, by harmonic transition-state theory. Each takes its method's energies, and r²SCAN+rVV10's quantum vibrations of the atoms that the zero-point terms cover, with those under 50 cm⁻¹ raised to that. The spread is that of the methods with dispersion. It isn't the whole error, since tunnelling, other paths, anharmonic motion and the other atoms' entropy are left out. None is given where a barrier is too low for the theory, or from a molecule that the method binds by under 3kT. They haven't been checked against measurements, and aren't rates of growth or etching.", "tables": [{"of": "From the gas over the saddle. It's for a free site and an ideal gas at 1 Torr, and holds while adsorbed molecules mostly desorb again. None is given where they would mostly fill the site.", "rates": [{"celsius": 200, "log10_per_second": {"r²SCAN+rVV10": null, "HSE06-D3(BJ)": null, "rev-vdW-DF2": -9.5, "RPBE": -9.3, "ωB97M-V": null}}, {"celsius": 300, "log10_per_second": {"r²SCAN+rVV10": -8.6, "HSE06-D3(BJ)": -9.8, "rev-vdW-DF2": -7.7, "RPBE": -7.5, "ωB97M-V": -11.5}, "spread_in_decades": 3.8}, {"celsius": 400, "log10_per_second": {"r²SCAN+rVV10": -7.2, "HSE06-D3(BJ)": -8.2, "rev-vdW-DF2": -6.4, "RPBE": -6.2, "ωB97M-V": -9.7}, "spread_in_decades": 3.3}]}, {"of": "From the adsorbed complex over the saddle. The molecule can desorb instead, so this doesn't rank gases by how readily they react.", "rates": [{"celsius": 100, "log10_per_second": {"r²SCAN+rVV10": -19.3, "HSE06-D3(BJ)": -19.8, "rev-vdW-DF2": -15.4, "RPBE": -8.1, "ωB97M-V": -23.1}, "spread_in_decades": 7.7}, {"celsius": 200, "log10_per_second": {"r²SCAN+rVV10": -12.6, "HSE06-D3(BJ)": -13.0, "rev-vdW-DF2": -9.5, "RPBE": -3.8, "ωB97M-V": -15.6}, "spread_in_decades": 6.1}, {"celsius": 300, "log10_per_second": {"r²SCAN+rVV10": -8.3, "HSE06-D3(BJ)": -8.6, "rev-vdW-DF2": -5.7, "RPBE": -1.0, "ωB97M-V": -10.7}, "spread_in_decades": 5.0}, {"celsius": 400, "log10_per_second": {"r²SCAN+rVV10": -5.2, "HSE06-D3(BJ)": -5.5, "rev-vdW-DF2": -3.0, "RPBE": 1.0, "ωB97M-V": -7.3}, "spread_in_decades": 4.3}]}, {"of": "Backwards from the path's end over the saddle. The molecule can desorb instead, so this doesn't rank gases by how readily they react.", "rates": [{"celsius": 100, "log10_per_second": {"r²SCAN+rVV10": -16.2, "HSE06-D3(BJ)": -17.7, "rev-vdW-DF2": -13.8, "RPBE": -14.5, "ωB97M-V": -19.7}, "spread_in_decades": 5.9}, {"celsius": 200, "log10_per_second": {"r²SCAN+rVV10": -10.2, "HSE06-D3(BJ)": -11.4, "rev-vdW-DF2": -8.3, "RPBE": -8.9, "ωB97M-V": -13.0}, "spread_in_decades": 4.7}, {"celsius": 300, "log10_per_second": {"r²SCAN+rVV10": -6.3, "HSE06-D3(BJ)": -7.3, "rev-vdW-DF2": -4.7, "RPBE": -5.2, "ωB97M-V": -8.6}, "spread_in_decades": 3.9}, {"celsius": 400, "log10_per_second": {"r²SCAN+rVV10": -3.5, "HSE06-D3(BJ)": -4.4, "rev-vdW-DF2": -2.2, "RPBE": -2.6, "ωB97M-V": -5.5}, "spread_in_decades": 3.3}]}]}, "notes": ["Where two minima follow each other on the path, the saddle between them wasn't located. They can differ in conformation or in bonding."], "states": {"about": "All of these are r²SCAN+rVV10's, unless a key names another method. An atom's number is its place in the cell, and a bonded neighbour is any atom within about 1.3 times the sum of the covalent radii, which at a saddle can be a mere contact. Energies count from the surface before the step, with any arriving gas far away. An imaginary wavenumber is from DFT's curvature along a direction that the optimiser's model gave, so its size is a lower limit. Stiff vibrations are the harmonic ones above 1300 cm⁻¹, of the atoms around the reacting bonds alone. A slab's gap and edges are those of the whole thin slab at its k-points, surface states and underside included, so they aren't the material's own. Where a molecule has no bound empty level, its LUMO is a state of its box. The dipole is the whole cell's, and is positive where its positive end is on top.", "in_order": [{"state": "the surface before the step", "is": "a minimum", "lengths_Å": {"H124–N136": 5.1, "O122–H124": 0.96, "Hf107–N136": 2.59, "Si126–N136": 1.82}, "stiff_vibrations_per_cm": [3832], "bonded_neighbours_Å": {"Hf107": "O96 2.07, O83 2.09, O109 2.15, O85 2.15, O116 2.15, O114 2.21, N136 2.59", "O122": "H124 0.96, Hf98 2.05", "H124": "O122 0.96", "Si126": "O121 1.62, N136 1.82, C131 1.87, C127 1.87", "N136": "C135 1.48, C137 1.49, Si126 1.82, Hf107 2.59"}, "bader_charges_e": {"Hf107": 2.73, "O122": -1.25, "H124": 0.56, "Si126": 3.1, "N136": -1.46}, "gap_eV": {"r²SCAN+rVV10": 4.64, "HSE06-D3(BJ)": 5.71}, "band_edges_from_the_vacuum_eV": {"r²SCAN+rVV10": {"highest_filled": -6.26, "lowest_empty": -1.63}, "HSE06-D3(BJ)": {"highest_filled": -6.95, "lowest_empty": -1.25}}, "dipole_e_Å": 0.4}, {"state": "the arriving gas", "is": "a molecule of H₂O", "lengths_Å": {"O144–H145": 0.96}, "stiff_vibrations_per_cm": [1642, 3811, 3913], "bonded_neighbours_Å": {"O144": "H145 0.96, H146 0.96", "H145": "O144 0.96"}, "bader_charges_e": {"O144": -1.13, "H145": 0.57}, "homo_lumo_gap_eV": {"r²SCAN+rVV10": 7.22, "HSE06-D3(BJ)": 7.97}}, {"state": "the adsorbed complex", "is": "a minimum off the path, the lowest that was found with the gas whole, which may lie at another site", "energy_eV": -1.31, "lengths_Å": {"O144–H145": 1.02, "O144–Hf108": 2.25, "H145–O123": 1.6}, "stiff_vibrations_per_cm": [1643, 2739, 3751, 3828], "bonded_neighbours_Å": {"Hf108": "O95 2.06, O82 2.07, O87 2.13, O115 2.16, O110 2.20, O144 2.25, O113 2.26", "O123": "H125 0.96, Hf99 2.08", "O144": "H146 0.97, H145 1.02, Hf108 2.25", "H145": "O144 1.02"}, "bader_charges_e": {"Hf108": 2.76, "O123": -1.25, "O144": -1.25, "H145": 0.66, "sum over the atoms from the gas": 0.01}, "gap_eV": {"r²SCAN+rVV10": 4.69, "HSE06-D3(BJ)": 5.75}, "dipole_e_Å": 0.49, "other_bonds_since_the_reactants": "Hf108–O144 formed"}, {"state": "the path's start", "is": "a minimum", "energy_eV": -0.41, "lengths_Å": {"Si126–O144": 3.98, "H145–O122": 1.96, "H124–N136": 1.87, "O144–H145": 0.99, "O122–H124": 0.98, "Hf107–N136": 4.49, "Si126–N136": 1.74}, "other_bonds_since_the_reactants": "Hf100–O144 and Hf107–O122 formed, and Hf98–O122 parted"}, {"state": "the saddle", "is": "a saddle", "energy_eV": 1.11, "lengths_Å": {"Si126–O144": 2.17, "H145–O122": 1.28, "H124–N136": 1.09, "O144–H145": 1.15, "O122–H124": 1.52, "Hf107–N136": 4.3, "Si126–N136": 1.9}, "angles_deg": {"H145–O144–Si126": 102, "N136–Si126–O144": 77, "O144–H145–O122": 164, "H124–O122–H145": 74, "O122–H124–N136": 166, "Hf107–N136–H124": 15, "Si126–N136–H124": 103}, "imaginary_wavenumber_per_cm": 320, "stiff_vibrations_per_cm": [1470, 1550, 1744, 2314, 3840], "bonded_neighbours_Å": {"Hf107": "O122 1.91, O96 2.15, O116 2.20, O85 2.23, O83 2.24, O114 2.24, O109 2.25", "O122": "Hf107 1.91", "H124": "N136 1.09", "Si126": "O121 1.63, O144 2.17, C127 1.87, C131 1.91, N136 1.90", "N136": "H124 1.09, C137 1.48, C135 1.48, Si126 1.90", "O144": "H146 0.96, H145 1.15, Si126 2.17", "H145": "O144 1.15"}, "bader_charges_e": {"Hf107": 2.71, "O122": -1.27, "H124": 0.53, "Si126": 3.1, "N136": -1.36, "O144": -1.26, "H145": 0.63}, "gap_eV": {"r²SCAN+rVV10": 4.11, "HSE06-D3(BJ)": 5.19}, "dipole_e_Å": 0.41, "other_bonds_since_the_reactants": "Hf107–O122 formed, and Hf98–O122 parted"}, {"state": "intermediate 1", "is": "a minimum", "energy_eV": 0.7, "lengths_Å": {"Si126–O144": 1.77, "H145–O122": 0.97, "H124–N136": 1.02, "O144–H145": 1.87, "O122–H124": 2.29, "Hf107–N136": 4.86, "Si126–N136": 2.12}, "other_bonds_since_the_reactants": "Hf107–O122 formed, and Hf98–O122 parted"}, {"state": "the path's end", "is": "a minimum", "energy_eV": -1.12, "lengths_Å": {"Si126–O144": 1.67, "H145–O122": 0.97, "H124–N136": 1.02, "O144–H145": 1.94, "O122–H124": 2.16, "Hf107–N136": 3.74, "Si126–N136": 6.12}, "stiff_vibrations_per_cm": [1479, 3351, 3683, 3860], "bonded_neighbours_Å": {"Hf107": "O122 1.99, O96 2.13, O83 2.16, O116 2.20, O114 2.20, O109 2.21, O85 2.21", "O122": "H145 0.97, Hf107 1.99", "H124": "N136 1.02", "Si126": "O121 1.62, O144 1.67, C131 1.85, C127 1.87", "N136": "H124 1.02, C135 1.47, C137 1.47, Hf102 2.44", "O144": "H146 0.96, Si126 1.67", "H145": "O122 0.97"}, "bader_charges_e": {"Hf107": 2.75, "O122": -1.28, "H124": 0.42, "Si126": 3.15, "N136": -1.11, "O144": -1.42, "H145": 0.61}, "gap_eV": {"r²SCAN+rVV10": 4.67, "HSE06-D3(BJ)": 5.76}, "dipole_e_Å": 0.39, "other_bonds_since_the_reactants": "Hf102–N136 and Hf107–O122 formed, and Hf98–O122 parted"}, {"state": "the surface after the step", "is": "a minimum", "lengths_Å": {"Si126–O144": 1.67, "H145–O122": 0.97, "O144–H145": 1.92}, "stiff_vibrations_per_cm": [3685, 3867], "bonded_neighbours_Å": {"Hf107": "O122 1.95, O96 2.14, O83 2.19, O116 2.19, O85 2.21, O114 2.23, O109 2.23", "O122": "H145 0.97, Hf107 1.95", "Si126": "O121 1.63, O144 1.67, C131 1.85, C127 1.86", "O144": "H146 0.96, Si126 1.67", "H145": "O122 0.97"}, "bader_charges_e": {"Hf107": 2.74, "O122": -1.26, "Si126": 3.15, "O144": -1.42, "H145": 0.61}, "gap_eV": {"r²SCAN+rVV10": 4.52, "HSE06-D3(BJ)": 5.65}, "band_edges_from_the_vacuum_eV": {"r²SCAN+rVV10": {"highest_filled": -6.58, "lowest_empty": -2.05}, "HSE06-D3(BJ)": {"highest_filled": -7.32, "lowest_empty": -1.67}}, "dipole_e_Å": 0.08, "other_bonds_since_the_reactants": "Hf107–O122 formed, and Hf98–O122 parted"}, {"state": "the leaving gas", "is": "a molecule of C₂H₇N", "lengths_Å": {"H124–N136": 1.01}, "stiff_vibrations_per_cm": [1477, 3517], "bonded_neighbours_Å": {"H124": "N136 1.01", "N136": "H124 1.01, C137 1.45, C135 1.45"}, "bader_charges_e": {"H124": 0.34, "N136": -1.03}, "homo_lumo_gap_eV": {"r²SCAN+rVV10": 5.15, "HSE06-D3(BJ)": 5.6}}]}, "structures": {"about": "Positions in Å of the reacting groups and the atoms that hold them, with the vacuum along +z. The slab is periodic in its plane, so two bonded atoms may be printed a cell apart. The minima and saddles are r²SCAN+rVV10's.", "the path's start": "O83 0.47 10.02 13.61; O85 -2.43 10.98 13.96; O96 0.74 12.48 15.08; Hf100 -1.13 6.89 14.89; Hf102 -0.45 14.27 14.85; Hf107 -0.64 10.86 15.25; O109 -1.55 8.90 14.98; O114 -1.71 12.79 15.57; O116 1.23 10.00 16.05; O121 -3.76 8.95 16.75; O122 -1.02 10.39 17.16; H124 -1.86 10.58 17.64; Si126 -4.35 9.53 18.15; C127 -4.64 8.07 19.28; C131 -5.96 10.44 17.88; C135 -2.37 10.19 19.99; N136 -3.23 10.63 18.91; C137 -3.45 12.07 18.94; H138 -2.14 9.13 19.90; H139 -2.82 10.37 20.98; H140 -1.41 10.73 19.96; H141 -4.05 12.40 18.09; H142 -2.49 12.60 18.87; H143 -3.94 12.39 19.87; O144 -1.11 7.44 17.15; H145 -1.15 8.44 17.15; H146 -1.93 7.16 17.58", "the saddle": "O83 0.43 9.94 13.64; O85 -2.43 10.91 14.00; O96 0.74 12.49 15.11; Hf100 -1.12 6.87 14.78; Hf102 -0.44 14.28 14.84; Hf107 -0.65 10.87 15.35; O109 -1.55 8.81 15.23; O114 -1.71 12.83 15.53; O116 1.22 9.99 16.09; O121 -3.87 8.83 16.75; O122 -1.18 10.67 17.18; H124 -2.30 10.91 18.18; Si126 -3.98 9.21 18.33; C127 -4.09 7.84 19.61; C131 -5.78 9.84 18.35; C135 -2.56 10.76 20.23; N136 -3.14 10.83 18.87; C137 -3.91 12.08 18.71; H138 -1.90 9.90 20.30; H139 -3.36 10.69 20.97; H140 -1.99 11.67 20.42; H141 -4.31 12.14 17.70; H142 -3.24 12.93 18.86; H143 -4.72 12.13 19.43; O144 -1.88 8.69 18.35; H145 -1.42 9.54 17.73; H146 -1.87 7.93 17.77", "the path's end": "O83 0.42 9.93 13.63; O85 -2.44 10.87 13.98; O96 0.75 12.44 15.05; Hf100 -1.13 6.88 14.79; Hf102 -0.45 14.29 14.97; Hf107 -0.64 10.85 15.27; O109 -1.55 8.84 15.30; O114 -1.72 12.76 15.47; O116 1.22 9.98 16.06; O121 -3.90 8.78 16.75; O122 -1.05 10.92 17.21; H124 -0.20 12.89 17.36; Si126 -3.75 9.13 18.33; C127 -4.88 7.99 19.27; C131 -4.08 10.93 18.65; C135 -1.06 14.46 18.25; N136 -0.05 13.90 17.35; C137 1.30 14.18 17.87; H138 -2.05 14.19 17.89; H139 -0.95 15.55 18.27; H140 -0.95 14.08 19.27; H141 2.03 13.56 17.36; H142 1.36 13.95 18.94; H143 1.55 15.23 17.71; O144 -2.19 8.88 18.85; H145 -1.17 10.17 17.81; H146 -1.89 7.97 18.85"}, "notes_on_the_results": {"doubts": ["The path's start lies 0.91 eV above the adsorbed complex. No path up to it was converged, so a higher saddle may lie there. Or a much easier way may start from that complex.", "In the adsorbed complex, from which the barrier counts, the gas is bonded to Hf108 and not to the reacting site. It binds there by 1.31 eV in r²SCAN+rVV10, so much of that value may be its release, and not the reaction's own barrier."]}, "run_times": ["search for the lowest product with the learned potential PET-MAD and D3(BJ), 2 runs (146 to 153 atoms): 453 to 606 s each on 16 vCPUs (AMD EPYC).", "first guesses at the step's saddles with the learned potential PET-MAD and D3(BJ), 2 runs (146 to 153 atoms): 733 to 1,176 s each on 16 vCPUs (AMD EPYC).", "relaxations with a learned potential, and not DFT, 3 runs (136 to 146 atoms): 29 to 34 s each on one shared H100.", "checks of the proposed structures with the learned potential PET-MAD and D3(BJ), 3 runs (146 to 153 atoms): 76 to 285 s each on 8 vCPUs (AMD EPYC, Intel Xeon).", "r²SCAN+rVV10 relaxation in our DFT code, with the learned potential PET-MAD choosing the steps, 15 runs (126 to 146 atoms): 44 to 197 s each on 16 vCPUs (AMD EPYC, Intel Xeon).", "r²SCAN+rVV10 single point in our DFT code, with a search for lower electronic states, 19 runs (126 to 146 atoms): 99 to 338 s each on 16 vCPUs (AMD EPYC, Intel Xeon).", "r²SCAN+rVV10 relaxation of a molecule in our DFT code, with the learned potential PET-MAD choosing the steps, 4 runs (3 to 27 atoms): 12 to 38 s each on 8 vCPUs (AMD EPYC, Intel Xeon).", "r²SCAN+rVV10 single point of a molecule in our DFT code, with a search for lower electronic states, 4 runs (3 to 27 atoms): 15 to 40 s each on 8 vCPUs (AMD EPYC).", "search for the step's paths with the learned potential PET-MAD and D3(BJ) (146 atoms): 8,244 s on 16 vCPUs (AMD EPYC).", "searches for saddles and their ends with a learned potential, and not DFT, 3 runs (146 atoms): 24 to 291 s each on one shared H100.", "turning groups about their bonds, with no energies: 4 s on 4 vCPUs (AMD EPYC).", "r²SCAN+rVV10 search for saddles and their ends in our DFT code, with the learned potential PET-MAD choosing the steps, 2 runs (146 atoms): 521 to 1,844 s each on 16 vCPUs (AMD EPYC).", "rev-vdW-DF2 single point in our DFT code, with a search for lower electronic states, 2 runs (136 to 143 atoms): 80 to 88 s each on 16 vCPUs (AMD EPYC).", "RPBE single point in our DFT code, with a search for lower electronic states, 2 runs (136 to 143 atoms): 50 to 89 s each on 16 vCPUs (AMD EPYC).", "HSE06-D3(BJ) single point in our DFT code, with a search for lower electronic states, 2 runs (136 to 143 atoms): 22 s each on one H200.", "ωB97M-V single point in our DFT code, with a search for lower electronic states, 2 runs (136 to 143 atoms): 56 to 57 s each on one H200.", "rev-vdW-DF2 single point of a molecule in our DFT code, with a search for lower electronic states, 2 runs (3 to 10 atoms): 11 to 20 s each on 8 vCPUs (AMD EPYC).", "RPBE single point of a molecule in our DFT code, with a search for lower electronic states, 2 runs (3 to 10 atoms): 6 to 13 s each on 8 vCPUs (AMD EPYC).", "HSE06-D3(BJ) single point of a molecule in our DFT code, with a search for lower electronic states, 2 runs (3 to 10 atoms): 12 to 24 s each on 8 vCPUs (AMD EPYC).", "ωB97M-V single point of a molecule in our DFT code, with a search for lower electronic states, 2 runs (3 to 10 atoms): 34 to 57 s each on 8 vCPUs (AMD EPYC).", "rev-vdW-DF2 single points on 4 structures in our DFT code, with a search for lower electronic states (146 atoms): 565 s on 16 vCPUs (AMD EPYC).", "RPBE single points on 4 structures in our DFT code, with a search for lower electronic states (146 atoms): 255 s on 16 vCPUs (AMD EPYC).", "HSE06-D3(BJ) single points on 4 structures in our DFT code, with a search for lower electronic states (146 atoms): 84 s on one H200.", "ωB97M-V single points on 4 structures in our DFT code, with a search for lower electronic states (146 atoms): 243 s on one H200.", "r²SCAN+rVV10 force constants by finite differences in our DFT code, 5 runs (136 to 146 atoms): 910 to 3,037 s each on 16 vCPUs (AMD EPYC, Intel Xeon).", "r²SCAN+rVV10 force constants by finite differences in our DFT code, 2 runs (3 to 10 atoms): 35 to 73 s each on 8 vCPUs (AMD EPYC)."]}